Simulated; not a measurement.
{"formula": "LaYPd3", "space_group": "Cmcm", "property": "electric field gradients and quadrupole couplings", "method": {"name": "r²SCAN", "program": "our DFT code", "known_error": "In our tests on 74 crystals, 83 quadrupole couplings of various elements lay typically 10% from the measured ones, and within 25% four times in five, though small ones can be far off."}, "notes": ["The gradients are for atoms at rest. Vzz is the tensor's principal value of largest size. A coupling is the size of eQVzz/h, for the isotope's tabulated quadrupole moment Q (Stone, IAEA, INDC(NDS)-0833, 2021). A site's number counts its element's sites in the structure's order."], "caution": "Some of these results are doubtful; see the notes after them.", "values": {"sites": {"La": {"Vzz_1e21_V_per_m2": 2.74, "asymmetry": 0.26, "Vzz_axis": "along b", "isotope": "139La", "quadrupole_coupling_size_MHz": 13.7, "highest_NQR_line_MHz": 2.91}, "Y": {"Vzz_1e21_V_per_m2": -1.48, "asymmetry": 0.45}, "Pd1": {"Vzz_1e21_V_per_m2": 9.33, "asymmetry": 0.3, "isotope": "105Pd", "quadrupole_coupling_size_MHz": 149, "highest_NQR_line_MHz": 43.9}, "Pd2": {"Vzz_1e21_V_per_m2": 11.1, "asymmetry": 0.65, "isotope": "105Pd", "quadrupole_coupling_size_MHz": 177, "highest_NQR_line_MHz": 49.6}, "Pd3": {"Vzz_1e21_V_per_m2": 6.14, "asymmetry": 0.07, "isotope": "105Pd", "quadrupole_coupling_size_MHz": 98.0, "highest_NQR_line_MHz": 29.4}}}, "structure": {"cell": {"a": 3.862, "b": 27.249, "c": 4.29}, "sites": [["La", "4c", 0, 0.0733, 0.25], ["Y", "4c", 0, 0.7941, 0.25], ["Pd", "4c", 0, 0.3741, 0.25], ["Pd", "4c", 0, 0.4711, 0.25], ["Pd", "4c", 0, 0.6872, 0.25]], "relaxed_in": "r²SCAN", "starting_structure": "a calculated one from the Alexandria database"}, "ground_state": {"method": "r²SCAN", "program": "our DFT code", "energy_above_hull_meV_per_atom": 54, "magnetic_order": "none"}, "notes_on_the_results": {"notes": ["The gradient at Pd1, Pd2 and Pd3 is what is left of large parts that cancel. In our repeats of gradients over 0.3 × 10²¹ V/m² that passed our other checks, our DFT code's and VASP's sizes differed by over a quarter at 3 of 36 sites of Pd and 12 of 55 of Pt.", "At Y, Pd1, Pd2 and Pd3, a coarser mesh of k-points may change the gradient by up to a quarter, or by 0.04 × 10²¹ V/m² where it is small."]}, "run_times": {"this_property": ["Our DFT code, r²SCAN single point with electric field gradients, 2 runs (10 atoms): 17 s (960 k-points) and 42 s (2,375 k-points) on 16 vCPUs (AMD EPYC)."]}}